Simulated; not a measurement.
{"formula": "ZrRhSn", "space_group": "P-62c", "property": "dilute substitutional solute", "of": {"solute": "Bi"}, "method": {"name": "r²SCAN supercell, relaxed in a fixed cell and corrected for its strain", "program": "dft", "known_error": "In pure non-magnetic metals, plain r²SCAN missed 22 measured heats of solution by 0.13 eV on average and up to 0.5, 32 changes of volume by 0.6 Å³ and up to 3.8, with transition metals' the worst, and 18 bindings with a vacancy by 0.07 eV and up to 0.2, and all three heats at saturation were 0.3 to 0.7 eV too high; no compound was checked."}, "notes": ["One atom of Bi took the place of one of Sn or Zr or Rh in a supercell of 54 atoms that repeats every 10.4 Å, and the atoms were relaxed in the fixed cell. Each of four unlike sites was calculated.", "An element's sites are numbered in the order in which the structure lists them.", "The values leave out spin–orbit coupling."], "structure": {"cell": {"a": 7.352, "c": 7.299}, "sites": [["Zr", "6h", 0.0162, 0.4056, 0.25], ["Rh", "2b", 0, 0, 0.25], ["Rh", "4f", "1/3", "2/3", 0.5355], ["Sn", "6g", 0.7306, 0, 0]], "relaxed_in": "r²SCAN", "starting_structure": "a calculated one from the Materials Project"}, "values": {"replaces": "Sn", "heat_of_solution_from_its_element_eV": 0.13, "chemical_potential_of_the_replaced_atom_for_that_heat_from_its_element_eV": -0.77, "heat_of_solution_at_saturation_eV": 0.9, "change_of_volume_Å3_per_solute_atom": 3.6}, "ground_state": {"method": "r²SCAN", "program": "dft", "energy_above_hull_meV_per_atom": 0, "magnetic_order": "none"}, "notes_on_the_results": {"notes": ["Its heat of solution on Sn is 0.13 eV, counted from rhombohedral Bi (space group R-3m). That is for the growth of the host that favours the solute most, with a chemical potential, counted from the element at 0 K, of −0.77 eV for Sn, in equilibrium with solid ZrRh from the Materials Project. The heat would be 1.21 eV on Zr, 2.16 eV on Rh2 and 3.71 eV on Rh1, in the growth that favours each. So those differences needn't be site preferences. The Bi prefers the site of Sn to that of Zr by 1.92 eV where the host is grown poorest in Sn, the site of Sn to that of Zr by 0.40 eV where it is poorest in Zr, and the site of Sn to that of Zr by 0.73 eV where it is poorest in Rh. At saturation the heat on Sn is 0.90 eV, with chemical potentials, counted from the elements at 0 K, of 0.00 eV for Bi and 0.00 eV for Sn, in equilibrium with solid ZrRhBi (structure by analogy). That heat depends on how stable solid ZrRhBi really is, for which only a predicted structure was used. The higher the heat at saturation, the less dissolves.", "With the Bi on Sn, relaxing moves the nearest atoms: 4 Rh by 0.03 Å outwards on average; 6 Zr by 0.04 Å outwards on average. The Bi ends 0.03 Å off the site, and as nearest neighbours has 4 Rh at 2.73 to 2.76 Å and 6 Zr at 3.08 to 3.28 Å. By the cell's stress and the host's bulk modulus, each atom of Bi would swell the crystal by 3.6 Å³, or 19% of a mean atom's volume. This state has no moments, and no run started with one on the solute.", "On Zr the Bi would change the volume by +7.3 Å³, and has 5 Rh at 2.94 to 3.01 Å and 6 Sn at 3.12 to 3.33 Å. On Rh2 it would change the volume by +16.5 Å³, and has 1 Rh at 2.89 Å, 3 Sn at 3.01 Å and 6 Zr at 3.04 to 3.16 Å. On Rh1 it would change the volume by +21.6 Å³, and has 6 Sn at 2.95 Å and 3 Zr at 3.05 Å.", "No site between the atoms was calculated. Each cell was relaxed again after the Bi had been pushed 0.3 Å off its place, so that no symmetry could hold it. That gained no more than 0.02 eV. A lower form may still have been missed. Zero-point motion and the entropy of vibrations are left out."]}, "run_times": {"this_property": ["Choice of a supercell: 2 s on 16 vCPUs (AMD EPYC).", "r²SCAN single point, 11 runs: from 64 s (54 atoms, 3×3×3 k-mesh, spin-polarised) to 4.8 min (54 atoms, 175 k-points) on 16 vCPUs (AMD EPYC), summing to 25 min.", "r²SCAN relaxation in a fixed cell, 12 runs (54 atoms, 3×3×3 k-mesh): from 45 s (5 steps) to 2.8 min (8 steps) on 16 vCPUs (AMD EPYC), summing to 20 min.", "Together these used 12 vCPU-hours.", "Its runs, timed or not, include those on the perfect crystal, but not any shared ones behind its elements' energies and its competing phases."]}}